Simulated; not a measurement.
{"formula": "TiPt2Au", "space_group": "Pmmn", "property": "orbital make-up of the electronic states", "method": {"name": "r²SCAN, with Löwdin's projections of the states", "program": "our DFT code", "known_error": "In our tests on 61 crystals, our DFT code and VASP agreed within 0.05 eV on a centre and 1 point on a share nine times in ten, but another choice of orbitals often changes a share by 10 to 60% of itself, and typically moves a centre by 0.1 eV, or by 0.3 for an early metal's d and 0.7 for a metal's p."}, "notes": ["Our DFT code projects the states on free atoms' orbitals, made orthogonal by Löwdin's method, and our own script averages over energy, so counts and shares are approximate.", "A shell's centre is the mean energy of the middle 80% of its filled states, over all its element's atoms, and its marks are the means around their 10% and 90% points. Its count includes its share of the bonds, so a formally empty shell has one too.", "Energies are from the Fermi level, and states are counted down to −12 eV, or −17 for Ti 3d. A shell may have gaps between its marks, so its centre is a mean and needn't be a level. Weight in a distant band can pull a mark far out, and the centre too.", "Densities of states are of both spins, and are converged to about 5%, except beside narrow peaks and in dips. Those at the Fermi level are averaged over about 0.1 eV, so beside a steep edge they take in its tail.", "The rest of the states lies in shells that aren't named, such as most elements' outer s, or in no orbital, as between the atoms. Most metals' empty p shells aren't projected on, so their neighbours' counts and shares take in part of that weight.", "These states are calculated without spin–orbit coupling, which would split Au 5d and Pt 5d."], "values": {"filled_shells": {"Ti 3d": {"electrons_per_atom": 2.8, "centre_eV": -2.54, "lower_mark_eV": -6.1, "upper_mark_eV": -0.3}, "Pt 5d": {"electrons_per_atom": 9.0, "centre_eV": -3.46, "lower_mark_eV": -6.1, "upper_mark_eV": -1.3}, "Au 5d": {"electrons_per_atom": 9.6, "centre_eV": -5.1, "lower_mark_eV": -6.6, "upper_mark_eV": -2.2}}, "states_at_the_fermi_level_per_eV_per_atom": 0.39, "mean_states_per_eV_per_atom_in_ranges_from_the_fermi_level": {"−1.5 to 0 eV": 0.74, "−0.3 to 0 eV": 0.51, "0 to 0.3 eV": 0.37, "0 to 1.5 eV": 0.72}, "shares_at_the_fermi_level_percent": {"Ti 3d": 43, "Pt 5d": 25, "Au 5d": 7, "the rest": 25}, "states_at_the_fermi_level_per_eV_per_atom_of_its_element": {"Ti 3d": 0.68, "Pt 5d": 0.2, "Au 5d": 0.1}}, "structure": {"origin_choice": 2, "cell": {"a": 4.6, "b": 5.594, "c": 4.856}, "sites": [["Ti", "2a", 0.25, 0.25, 0.1722], ["Pt", "4e", 0.25, 0.0008, 0.6727], ["Au", "2b", 0.25, 0.75, 0.1664]], "relaxed_in": "r²SCAN", "starting_structure": "a calculated one from the Alexandria database"}, "ground_state": {"method": "r²SCAN", "program": "our DFT code", "energy_above_hull_meV_per_atom": 34, "magnetic_order": "none"}, "notes_on_the_results": {"notes": ["Within 1.5 eV of the Fermi level the density of states, per eV and atom and averaged over about 0.1 eV, is highest (2.09) at the upper end of that range. Within 1.5 eV of the Fermi level it is lowest (0.37) at +0.15 eV."]}, "run_times": {"this_property": ["Our DFT code, r²SCAN single point with density of states (8 atoms, 448 k-points, 2,352-point k-mesh for the density of states): 25 s on 16 vCPUs (AMD EPYC)."]}}